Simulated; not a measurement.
{"property": "hyperfine couplings of a paramagnetic defect, as ESR and ENDOR would see them", "host": "wurtzite GaN", "formula": "GaN", "defect": "Ca on a site of Ga next to Mg on a site of Ga", "symbol": "Ca_Ga–Mg_Ga", "charge": -1, "spin_S": "1/2", "method": "Every coupling is calculated by DFT, and not measured, in the plane-wave PAW program VASP 6.6.1 (a patched build), with the tensors as in Szász, Hornos, Marsman and Gali (Phys. Rev. B 88, 075202). Each is under its method's name: the screened hybrid HSE06; DD-PBE0, an unscreened hybrid with a share of 1/ε∞ = 0.184 of exact exchange (with ε∞ from r²SCAN in our DFT code); the meta-GGA r²SCAN; or the GGA PBEsol. With less exact exchange a trapped carrier tends to spread further. The cell has 156 sites, on r²SCAN's lattice from our DFT code, with the Γ point alone, a cutoff of 405 eV and the PAW files Ca_sv_GW, Ga_d_GW, Mg_pv and N. The starting structure and the spin came from an earlier search over sites, shapes and spins, in r²SCAN and HSE06 in our DFT code. HSE06 relaxed it at that spin, aiming at forces under 0.05 eV/Å. Each method was then made self-consistent at that one structure and spin, from HSE06's orbitals. To show the one k-point's error, which is probably smaller in the hybrids, PBEsol was also run on a 2×2×2 Monkhorst–Pack mesh. The contact term includes VASP's perturbative term for the core's polarisation at N, which VASP finds with a GGA's potential in every method. It leaves out the frozen core's polarisation at Ca, Ga and Mg. The calculation is scalar-relativistic, with no spin–orbit coupling, and so has no g shift and no orbital term. It has no vibrations either. Nuclear spins, moments and abundances are from EasySpin's table, after Stone (IAEA INDC(NDS)-0658 and 0650).", "lab_check": "For nuclei other than transition-metal guests' own, the method passed its check against 73 measured couplings of 45 centres: HSE06's median error in a coupling's size was 7%, with 65 within 30%. DD-PBE0's was 7%, r²SCAN's 10% and PBEsol's 19%. HSE06's median error in 16 measured quadrupole couplings' sizes was 8%, and 58 of 71 centres had the point group of their source's model. Signs weren't checked, and many of the measured values were read from abstracts or from others' tables. Another 8 measured centres have no finished calculation.", "known_error": "In tests in HSE06 on a few centres, the largest coupling of the atom with the most spin changed by up to 7% in a cell twice as large (5 centres, in SiC, AlN, Si₃N₄ and HfO₂), by up to 3% with a higher cutoff and finer grids (9 centres), and by under 1% when relaxed further (10). In the first two of those tests, weaker couplings changed by up to 11% and 6%. All of those were at the Γ point. For five more centres in smaller cells of InGaZnO₄, In₂O₃ and ZnO, three of them at a mean-value point, the higher cutoff and finer grids changed none by over 4%. In narrower gaps the spin reaches further, and the errors are larger: for Se⁺ in Si, in PBEsol, 512 sites on a mesh changed the nearest Si's coupling by about 20%, and a weaker one by over a factor of two. Each PAW file was tested on a few small radicals or free ions, against all-electron X2C in PySCF in the same functional, with the coupling's operator by our own code. Each isotope below has VASP's error in a for the worst test with s-like spin, and for the worst with pure p or d spin, whose a comes from polarisation alone, where there was such a test. Those errors are percentages of the all-electron HSE06 value, and a positive one lies on the side away from zero. With p or d spin, much of r²SCAN's and PBEsol's difference from HSE06 in a is this error in the core's treatment, so b and the atoms' spins compare the functionals more fairly. The field gradients weren't tested in that way. Quadrupole couplings of B, Zn, Ga, Ge and In may be somewhat off. Searching 61 defects again, with three times the random moves, found a lower state at 7 of their 183 stable charges (4%).", "definitions": "Couplings are for H = S·A·I, with the state's whole spin S, and include the sign of the isotope's magnetic moment. The isotropic part a is the contact term. The axial part b is half of the dipolar principal value of largest size, so an axial tensor has a + 2b along its axis and a − b across it. At g = 2, 28.0 MHz splits a line by 1 mT. Vzz is the electric field gradient's principal value of largest size, and η is |Vxx − Vyy|/|Vzz|. In the methods other than HSE06, b and Vzz are from the principal values whose axes lie nearest to HSE06's. An atom's spin is the net spin, in electrons, of all the space that is nearer to it than to any other atom, so a vacancy's is shared among its neighbours. The parts by angular momentum are those within its PAW sphere, which misses much of a diffuse orbital and can take in some of a neighbour's. Places are in Å from the defect's middle. They and the axes are in the Cartesian frame of the primitive cell below. A small v is a vacancy.", "structure_in_HSE06": {"in_words": "One Mg lies on a 4-fold site of Ga, with 4 N at 2.01 to 2.09 Å. One Ca lies on a 4-fold site of Ga, with 4 N at 2.21 to 2.26 Å. Those two atoms are 3.16 Å apart.", "atoms_as_element_x_y_z_spin": ["Mg 0.78 -0.45 -1.30 0.00", "Ca -0.78 0.45 1.30 0.05", "N 2.44 0.55 -1.82 0.01", "N 0.75 -2.39 -1.82 0.01", "N -0.94 0.54 -1.73 0.00", "N 1.10 -0.63 0.75 0.80", "N -2.66 -0.55 0.73 0.01", "N -0.85 2.58 0.74 0.01", "N -0.84 0.48 3.56 0.00"]}, "spin_on_all_atoms_by_element": {"HSE06": {"Ca": 0.05, "Ga": -0.01, "Mg": 0.0, "N": 0.97}, "DD-PBE0": {"Ca": 0.05, "Ga": -0.01, "Mg": 0.0, "N": 0.96}, "r²SCAN": {"Ca": 0.04, "Ga": -0.02, "Mg": 0.0, "N": 0.97}, "PBEsol": {"Ca": 0.04, "Ga": 0.0, "Mg": 0.0, "N": 0.96}, "PBEsol on the mesh": {"Ca": 0.04, "Ga": 0.0, "Mg": 0.0, "N": 0.96}}, "isotopes": {"⁴³Ca": {"I": "7/2", "γ/2π_MHz/T": -2.869, "Q_barn": -0.0408, "natural_abundance_percent": 0.135, "tests_on_radicals": {"with s-like spin": {"all_electron_a_in_HSE06_MHz": -299, "VASP's_error_percent": {"HSE06": 2, "r²SCAN": 3, "PBEsol": 3}}, "VASP's_error_in_b_in_HSE06_percent": -3}}, "²⁵Mg": {"I": "5/2", "γ/2π_MHz/T": -2.608, "Q_barn": 0.199, "natural_abundance_percent": 10.0, "tests_on_radicals": {"with s-like spin": {"all_electron_a_in_HSE06_MHz": -177, "VASP's_error_percent": {"HSE06": 0, "r²SCAN": -6, "PBEsol": 0}}, "VASP's_error_in_b_in_HSE06_percent": 1}}, "⁶⁹Ga": {"I": "3/2", "γ/2π_MHz/T": 10.248, "Q_barn": 0.171, "natural_abundance_percent": 60.108, "tests_on_radicals": {"with s-like spin": {"all_electron_a_in_HSE06_MHz": 1783, "VASP's_error_percent": {"HSE06": -1, "r²SCAN": -3, "PBEsol": 0}}, "with pure p spin": {"all_electron_a_in_HSE06_MHz": -310, "VASP's_error_percent": {"HSE06": 22, "r²SCAN": 31, "PBEsol": 5}}, "VASP's_error_in_b_in_HSE06_percent": -2}}, "¹⁴N": {"I": "1", "γ/2π_MHz/T": 3.078, "Q_barn": 0.02044, "natural_abundance_percent": 99.632, "tests_on_radicals": {"with s-like spin": {"all_electron_a_in_HSE06_MHz": 127, "VASP's_error_percent": {"HSE06": 2, "r²SCAN": 13, "PBEsol": 5}}, "with pure p spin": {"all_electron_a_in_HSE06_MHz": 26.2, "VASP's_error_percent": {"HSE06": 6, "r²SCAN": 67, "PBEsol": 22}}, "VASP's_error_in_b_in_HSE06_percent": 3}}}, "about_the_shells": "No symmetry was imposed on the runs. The approximate point group has those of the crystal's operations that keep the nearby atoms within 0.07 Å (0.2 Å in a flexible network, if its bonds match), and the main spins and their couplings within 15%, in HSE06 or on a mesh if one was run. Spins and tensors are averaged over it, since the supercell and its k-point often have less symmetry than the defect. Where they split like nuclei by more than that, the group found is too low. A shell is the nuclei of one element that lie about as far from the defect's middle and whose principal values match within about 5% of the largest, by symmetry or by chance. Its values are their mean, and its place, neighbours and axis are those of one of them. Only the defect's own atoms, those with the most spin and the most strongly coupled are given, and none that lies nearly as close to the defect's image in the next cell. The values are for one frozen structure, whose spin can be gathered on fewer atoms than ESR finds. A real centre that hops or tunnels between like distortions shows their average, and one on another of the host's sites may differ.", "approximate_point_group": "Cs", "shells": [{"nucleus": "⁴³Ca", "count": 1, "role": "the defect's own", "place_Å": "-0.78 0.45 1.30", "from_the_nearest_atom_with_the_most_spin_Å": 2.23, "neighbours": "4 N at 2.21 to 2.26 Å", "spin_on_each_atom": {"HSE06": 0.047, "DD-PBE0": 0.046, "r²SCAN": 0.044, "PBEsol": 0.04, "PBEsol on the mesh": 0.04}, "spin_in_its_sphere_in_HSE06": {"s": 0.008, "p": 0.012, "d": 0.029}, "isotropic_a_MHz": {"HSE06": -22.6, "DD-PBE0": -17.5, "r²SCAN": -14.1, "PBEsol": 1.15, "PBEsol on the mesh": 0.92}, "axial_b_MHz": {"HSE06": -7.38, "DD-PBE0": -7.39, "r²SCAN": -7.28, "PBEsol": -6.52, "PBEsol on the mesh": -6.81}, "principal_values_in_HSE06_MHz": [-37.4, -15.3, -15.2], "axis_of_b_in_HSE06": "0.85 -0.49 -0.18", "quadrupole_coupling_eQVzz/h_MHz": {"HSE06": -3.01, "DD-PBE0": -2.94, "r²SCAN": -2.64, "PBEsol": -1.99, "PBEsol on the mesh": -2.15}, "η_in_HSE06": 0.5}, {"nucleus": "²⁵Mg", "count": 1, "role": "the defect's own", "place_Å": "0.78 -0.45 -1.30", "from_the_nearest_atom_with_the_most_spin_Å": 2.09, "neighbours": "4 N at 2.01 to 2.09 Å", "spin_on_each_atom": {"HSE06": 0.0, "DD-PBE0": 0.0, "r²SCAN": -0.001, "PBEsol": 0.001, "PBEsol on the mesh": 0.001}, "spin_in_its_sphere_in_HSE06": {"s": -0.001, "p": -0.001, "d": 0.001}, "isotropic_a_MHz": {"HSE06": 3.5, "DD-PBE0": 3.5, "r²SCAN": 3.53, "PBEsol": 2.93, "PBEsol on the mesh": 3.05}, "axial_b_MHz": {"HSE06": -0.37, "DD-PBE0": -0.35, "r²SCAN": -0.28, "PBEsol": -0.21, "PBEsol on the mesh": -0.22}, "principal_values_in_HSE06_MHz": [3.92, 3.82, 2.77], "axis_of_b_in_HSE06": "0.32 -0.19 0.93", "quadrupole_coupling_eQVzz/h_MHz": {"HSE06": 10.8, "DD-PBE0": 10.6, "r²SCAN": 10.4, "PBEsol": 8.88, "PBEsol on the mesh": 9.0}, "η_in_HSE06": 0.14}, {"nucleus": "⁶⁹Ga", "count": 2, "place_Å": "2.46 0.52 1.49", "from_the_nearest_atom_with_the_most_spin_Å": 1.93, "neighbours": "4 N at 1.93 to 1.94 Å", "spin_on_each_atom": {"HSE06": -0.007, "DD-PBE0": -0.006, "r²SCAN": -0.008, "PBEsol": -0.002, "PBEsol on the mesh": -0.002}, "spin_in_its_sphere_in_HSE06": {"s": -0.006, "p": -0.013, "d": 0.009}, "isotropic_a_MHz": {"HSE06": -101, "DD-PBE0": -96.7, "r²SCAN": -98.9, "PBEsol": -73.3, "PBEsol on the mesh": -72.9}, "axial_b_MHz": {"HSE06": 0.95, "DD-PBE0": 1.24, "r²SCAN": 1.61, "PBEsol": 2.39, "PBEsol on the mesh": 2.21}, "principal_values_in_HSE06_MHz": [-102, -102, -99.1], "axis_of_b_in_HSE06": "0.89 -0.38 -0.24", "quadrupole_coupling_eQVzz/h_MHz": {"HSE06": 12.2, "DD-PBE0": 11.7, "r²SCAN": 10.7, "PBEsol": 8.51, "PBEsol on the mesh": 8.62}, "η_in_HSE06": 0.71}, {"nucleus": "¹⁴N", "count": 1, "role": "the one with the most spin in HSE06", "place_Å": "1.10 -0.63 0.75", "neighbours": "2 Ga at 1.93 Å, 1 Mg at 2.09 Å and 1 Ca at 2.23 Å", "spin_on_each_atom": {"HSE06": 0.803, "DD-PBE0": 0.771, "r²SCAN": 0.736, "PBEsol": 0.544, "PBEsol on the mesh": 0.561}, "spin_in_its_sphere_in_HSE06": {"s": 0.019, "p": 0.522}, "isotropic_a_MHz": {"HSE06": 25.2, "DD-PBE0": 22.9, "r²SCAN": 46.4, "PBEsol": 15.3, "PBEsol on the mesh": 15.6}, "core's_part_of_a_in_HSE06_MHz": -37.6, "axial_b_MHz": {"HSE06": 37.2, "DD-PBE0": 36.0, "r²SCAN": 34.9, "PBEsol": 25.0, "PBEsol on the mesh": 25.7}, "principal_values_in_HSE06_MHz": [99.7, -12.1, -11.9], "axis_of_b_in_HSE06": "0.79 -0.45 -0.42", "quadrupole_coupling_eQVzz/h_MHz": {"HSE06": 4.79, "DD-PBE0": 4.54, "r²SCAN": 4.16, "PBEsol": 2.4, "PBEsol on the mesh": 2.55}, "η_in_HSE06": 0.49}, {"nucleus": "¹⁴N", "count": 2, "place_Å": "3.99 -0.44 0.81", "from_the_nearest_atom_with_the_most_spin_Å": 2.9, "neighbours": "4 Ga at 1.93 to 1.97 Å", "spin_on_each_atom": {"HSE06": 0.047, "DD-PBE0": 0.051, "r²SCAN": 0.054, "PBEsol": 0.058, "PBEsol on the mesh": 0.055}, "spin_in_its_sphere_in_HSE06": {"s": 0.002, "p": 0.035}, "isotropic_a_MHz": {"HSE06": 4.31, "DD-PBE0": 3.8, "r²SCAN": 4.95, "PBEsol": 2.43, "PBEsol on the mesh": 2.48}, "core's_part_of_a_in_HSE06_MHz": -2.59, "axial_b_MHz": {"HSE06": 2.69, "DD-PBE0": 2.89, "r²SCAN": 3.07, "PBEsol": 3.09, "PBEsol on the mesh": 2.94}, "principal_values_in_HSE06_MHz": [9.7, 1.62, 1.62], "axis_of_b_in_HSE06": "0.99 -0.09 -0.05", "quadrupole_coupling_eQVzz/h_MHz": {"HSE06": 0.22, "DD-PBE0": 0.23, "r²SCAN": 0.25, "PBEsol": 0.29, "PBEsol on the mesh": 0.25}, "η_in_HSE06": 0.1}, {"nucleus": "⁶⁹Ga", "count": 1, "place_Å": "3.94 -2.27 1.45", "from_the_nearest_atom_with_the_most_spin_Å": 3.35, "neighbours": "4 N at 1.94 to 1.95 Å", "spin_on_each_atom": {"HSE06": -0.002, "DD-PBE0": -0.002, "r²SCAN": -0.002, "PBEsol": -0.001, "PBEsol on the mesh": -0.001}, "spin_in_its_sphere_in_HSE06": {"s": -0.001, "p": -0.001}, "isotropic_a_MHz": {"HSE06": -8.88, "DD-PBE0": -9.46, "r²SCAN": -11.7, "PBEsol": -13.2, "PBEsol on the mesh": -12.0}, "axial_b_MHz": {"HSE06": 0.52, "DD-PBE0": 0.52, "r²SCAN": 0.56, "PBEsol": 0.53, "PBEsol on the mesh": 0.5}, "principal_values_in_HSE06_MHz": [-9.64, -9.16, -7.85], "axis_of_b_in_HSE06": "0.84 -0.48 0.25", "quadrupole_coupling_eQVzz/h_MHz": {"HSE06": 4.03, "DD-PBE0": 3.98, "r²SCAN": 3.91, "PBEsol": 3.69, "PBEsol on the mesh": 3.84}, "η_in_HSE06": 0.15}, {"nucleus": "⁶⁹Ga", "count": 2, "place_Å": "2.35 -5.06 1.45", "from_the_nearest_atom_with_the_most_spin_Å": 4.65, "neighbours": "4 N at 1.93 to 1.95 Å", "spin_on_each_atom": {"HSE06": 0.003, "DD-PBE0": 0.003, "r²SCAN": 0.003, "PBEsol": 0.003, "PBEsol on the mesh": 0.004}, "spin_in_its_sphere_in_HSE06": {"p": 0.003, "d": 0.001}, "isotropic_a_MHz": {"HSE06": -0.1, "DD-PBE0": -1.02, "r²SCAN": -3.11, "PBEsol": -4.44, "PBEsol on the mesh": -3.48}, "axial_b_MHz": {"HSE06": 2.51, "DD-PBE0": 2.7, "r²SCAN": 2.79, "PBEsol": 2.7, "PBEsol on the mesh": 2.81}, "principal_values_in_HSE06_MHz": [4.91, -2.68, -2.54], "axis_of_b_in_HSE06": "0.04 0.94 -0.33", "quadrupole_coupling_eQVzz/h_MHz": {"HSE06": -3.66, "DD-PBE0": -3.62, "r²SCAN": -3.45, "PBEsol": -2.79, "PBEsol on the mesh": -2.95}, "η_in_HSE06": 0.54}, {"nucleus": "⁶⁹Ga", "count": 2, "place_Å": "3.94 -0.41 -1.16", "from_the_nearest_atom_with_the_most_spin_Å": 3.43, "neighbours": "4 N at 1.90 to 1.97 Å", "spin_on_each_atom": {"HSE06": -0.001, "DD-PBE0": -0.001, "r²SCAN": -0.002, "PBEsol": -0.001, "PBEsol on the mesh": -0.001}, "spin_in_its_sphere_in_HSE06": {"p": -0.001}, "isotropic_a_MHz": {"HSE06": -3.09, "DD-PBE0": -3.65, "r²SCAN": -5.02, "PBEsol": -9.02, "PBEsol on the mesh": -8.72}, "axial_b_MHz": {"HSE06": 0.43, "DD-PBE0": 0.42, "r²SCAN": 0.42, "PBEsol": 0.31, "PBEsol on the mesh": 0.34}, "principal_values_in_HSE06_MHz": [-3.75, -3.3, -2.22], "axis_of_b_in_HSE06": "0.91 -0.08 -0.41", "quadrupole_coupling_eQVzz/h_MHz": {"HSE06": -12.7, "DD-PBE0": -12.6, "r²SCAN": -12.3, "PBEsol": -12.0, "PBEsol on the mesh": -12.0}, "η_in_HSE06": 0.7}], "agreement_between_methods": {"about": "Each is against HSE06. The overlap is 1 − Σ|s − s′|/Σ(|s| + |s′|) over all atoms, and is 1 where their spins are the same. The counts and the mean are over the shells above that have a principal value of 5 MHz or more in HSE06, and the mean is of the changes' sizes, in the principal value whose axis lies nearest to that of HSE06's largest.", "DD-PBE0": {"overlap_of_the_atoms'_spins": 0.97, "shells_with_the_same_sign_of_a": "5 of 5", "same_strongest_shell": true, "mean_change_in_the_largest_principal_value_percent": 6}, "r²SCAN": {"overlap_of_the_atoms'_spins": 0.93, "shells_with_the_same_sign_of_a": "5 of 5", "same_strongest_shell": false, "mean_change_in_the_largest_principal_value_percent": 17}, "PBEsol": {"overlap_of_the_atoms'_spins": 0.74, "shells_with_the_same_sign_of_a": "4 of 5", "same_strongest_shell": true, "mean_change_in_the_largest_principal_value_percent": 36}}, "host_crystal": {"space_group": "P6_3mc", "primitive_cell_Å": ["3.1839 0.0000 0.0000", "-1.5920 2.7574 0.0000", "0.0000 0.0000 5.1846"], "supercell_matrix": [[3, -1, 1], [-2, -3, 2], [1, -2, -2]], "nearest_image_Å": 12.6}, "run_times": ["a rough start in PBEsol or PBEsol+U, an HSE06 relaxation, and the couplings in HSE06 and then in the three other methods, and in PBEsol on a mesh, in VASP (156 atoms): 8,698 s on 32 vCPUs (AMD EPYC)."]}